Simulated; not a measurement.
{"formula": "Ba8Ni2Au", "space_group": "C2/m", "property": "plasma frequency and Fermi velocity", "method": {"name": "r²SCAN", "program": "The DFT code and BoltzTraP2 26.3.1", "known_error": "In our tests on 28 metals, its plasma frequencies missed the measured ones by 13% in the median and were mostly too high, most of all in the magnets Fe and FeSn, at 1.7 and 2.6 times the measured."}, "notes": ["BoltzTraP2 interpolated the bands from 826 irreducible k-points. The sums over the Fermi surface are at 300 K, without spin–orbit coupling. The plasma frequency is Drude's, unscreened. All electrons are taken to have one mean free path λ, which isn't calculated. Correlations that make electrons heavier are left out."], "structure": {"cell": {"a": 14.281, "b": 11.018, "c": 6.801, "beta": 92.14}, "sites": [["Ba", "4i", 0.1795, 0, 0.7365], ["Ba", "4i", 0.3966, 0, 0.2549], ["Ba", "8j", 0.1101, 0.2271, 0.2372], ["Ni", "4i", 0.3887, 0, 0.7537], ["Au", "2a", 0, 0, 0]], "relaxed_in": "r²SCAN", "starting_structure": "a calculated one from the Alexandria database"}, "values": {"plasma_frequency_eV": 1.85, "rms_fermi_velocity_1e5_m_per_s": 2.97, "resistivity_times_mean_free_path_1e-16_ohm_m2": 45.5, "lowest_plasma_frequency_eV": 1.61, "highest_plasma_frequency_eV": 2.19, "resistivity_times_mean_free_path_along_best_axis_1e-16_ohm_m2": 33.8, "resistivity_times_mean_free_path_along_worst_axis_1e-16_ohm_m2": 56.2}, "ground_state": {"method": "r²SCAN", "program": "dft", "energy_above_hull_meV_per_atom": 88, "magnetic_order": "none"}, "notes_on_the_results": {"notes": ["The plasma frequency is 2.19 eV at 6° from the normal to the ab plane, 1.69 at 6° from a and 1.61 along b, with a root mean square of 1.85. On their own k-mesh, these sums have 0.72 states per eV and atom at the Fermi level.", "The resistivity times λ is 33.8 × 10⁻¹⁶ Ω m² at 3° from the normal to the ab plane, 53.9 at 3° from a and 56.2 along b, with a harmonic mean of 45.5."]}, "run_times": {"this_property": ["r²SCAN single point with band energies, 7 runs (11 atoms, 90 k-points): from 17 s (bands at 44 k-points) to 76 s (bands at 320 k-points) on 16 vCPUs (AMD EPYC), summing to 5.9 min.", "BoltzTraP2, band interpolation and Boltzmann transport, 4 runs (11 atoms, 7 bands): from 2 s (44 irreducible k-points) to 4 s (826 irreducible k-points) on 4 vCPUs (AMD EPYC), summing to 11 s.", "Together these used 95 vCPU-minutes."]}}